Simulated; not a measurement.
{"formula": "Ta3WRu2", "space_group": "P4/mmm", "property": "optical response and colour of a metal", "method": {"name": "r²SCAN", "program": "dft", "known_error": "In our tests on 21 metals, its reflectance near 633 nm missed the measured one by 4 percentage points in the median, but by 19 to 28 in copper, TiN and AuAl₂, and in an earlier test by 38 in VN."}, "notes": ["The spectrum is that of independent particles, without local fields or spin–orbit coupling. The free electrons' damping isn't calculated, but taken as 0.1 eV. The transitions between bands are smeared by 0.1 eV, and their lifetimes, which would smooth peaks and dips, are left out.", "A reflectance is a flat surface's at normal incidence, and the colour is that of its mirror reflection in daylight. They and ε are means over polarisations. The film is free-standing and has that mean ε, and the sunlight is AM1.5G. The sphere is far smaller than the wavelength, and a value for a range is a mean over photon energy.", "These are the figures of the magnetic order that is given, and can change much with that order. The plasma energy and colour can be far off if the moments are false.", "The lowest plasmon is taken as the first energy at which ε₁ rises through zero with an ε₂ under 2, or under 5 if that zero is sharp. The strongest peak of energy loss can lie far higher. Over 8 eV ε₁ often grazes zero, so the plasmon can be many eV wide, and another zero could have counted. Its energy hasn't been tested against measurement."], "caution": "The crystal's structure or ground state is in some doubt; see the notes after the results.", "values": {"unscreened_plasma_energy_of_free_electrons_eV": 4.07, "least_unscreened_plasma_energy_over_polarisations_eV": 3.15, "polarisation_of_plasmon_and_onset": "across c", "lowest_plasmon_eV": 15.81, "interband_onset_eV": null, "reflectance_percent": {"450 nm": 57, "550 nm": 58, "633 nm": 59, "650 nm": 59}, "permittivity_at_633_nm": {"ε1": 9.9, "ε2": 36}, "interband_ε2": {"0.5 eV": 62, "0.75 eV": 41, "1 eV": 35, "1.25 eV": 32, "1.5 eV": 31, "2 eV": 36, "3 eV": 23, "5 eV": 17}, "colour_CIELAB": {"L*": 81, "a*": 0, "b*": 1, "C*": 1}, "sunlight_absorbed_by_an_opaque_piece_percent": 41, "daylight_through_a_10_nm_film_percent": 13, "width_of_hyperbolic_range_eV": 0.0, "absorption_of_a_small_sphere_in_water_um2_per_um3": {"400 to 700 nm": 8.8, "700 to 1350 nm": 3.5}, "mean_interband_ε2_from_800_to_2500_nm": 38}, "structure": {"cell": {"a": 3.19, "c": 9.497}, "sites": [["Ta", "1a", 0, 0, 0], ["Ta", "2g", 0, 0, 0.3353], ["W", "1d", 0.5, 0.5, 0.5], ["Ru", "2h", 0.5, 0.5, 0.1606]], "relaxed_in": "r²SCAN", "starting_structure": "a calculated one from the Alexandria database"}, "ground_state": {"method": "r²SCAN", "program": "dft", "energy_above_hull_meV_per_atom": 27, "magnetic_order": "ferromagnetic", "kind_of_order_is_decided_in_this_method": false}, "notes_on_the_results": {"notes": ["The free electrons' plasma energy is 4.07 eV (4.5 across c and 3.2 along c). The plasmon is given for light polarised across c, where the crystal conducts best. That polarisation's ε₁ first rises through zero at 0.90 eV, but with an ε₂ of 36 that is too damped to count as a plasmon. The lowest zero that is sharp, or has little loss, is the plasmon at 15.81 eV.", "For light polarised across c, the ε₂ of the transitions between bands is already over 1 at 0.3 eV, the lowest energy that is looked at, so no onset is given. A clear window, in which it stays under 1 just above the plasmon, is looked for only where the plasmon lies under 5 eV.", "At 633 nm, depending on the polarisation, it reflects 58% across c and 62% along c, a contrast of 4 points.", "The absorption of a small sphere of it in water has no strong, clear peak between 0.5 and 5 eV, but rises to 31 μm² per μm³ by 5 eV. The sphere's plasmon needs ε₁ near −3.5 and a small ε₂.", "From 2.25 eV to 3.06 eV, ε₁ is negative for one polarisation and positive for another, and that is the widest of several such stretches. But to count as hyperbolic it has to be larger in size than ε₂ in both, and no such range is 0.05 eV wide. Within that stretch it comes nearest at 2.68 eV, where ε is 4.1 + 27i across c and −3.2 + 25i along c.", "The remaining notes are on the crystal's structure and ground state.", "Another structure of this formula, one built by analogy with a form of Ta₃Nb₂W, in space group Imma, lies 18 meV per atom below the crystal.", "The magnetic order is undecided, since the lowest states are too close to rank with confidence. DFT often gives a metal weak moments that the real one lacks, so this one's may not be real."]}, "run_times": {"this_property": ["r²SCAN single point with independent-particle optics (6 atoms, 968 k-points, 484-point k-mesh for the optics, 104 bands, k·p interpolation between the k-points, spin-polarised): 1.7 min on 4 vCPUs (Intel Xeon)."]}}